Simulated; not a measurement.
{"formula": "Ni2FeO4", "space_group": "Fd-3m", "property": "a calculation that gave no result", "of": {"calculation": "a sum over the Fermi surface"}, "method": {"name": "a sum over the Fermi surface, for the crystal as relaxed in r²SCAN+U (U = 2.4 eV on Ni and 2.5 eV on Fe)", "program": "dft"}, "notes": ["The remaining notes are on the crystal's structure and ground state.", "r²SCAN+U can choose the wrong magnetic order, or give one to a crystal that really has none."], "caution": "The crystal's structure or ground state is in some doubt; see the notes after the results.", "structure": {"origin_choice": 2, "cell": {"a": 8.258}, "sites": [["Ni", "16c", 0, 0, 0], ["Fe", "8b", 0.375, 0.375, 0.375], ["O", "32e", 0.2419, 0.2419, 0.2419]], "relaxed_in": "r²SCAN+U (U = 2.4 eV on Ni and 2.5 eV on Fe)", "starting_structure": "a calculated one from the Materials Project"}, "ground_state": {"method": "r²SCAN+U", "program": "dft", "energy_above_hull_meV_per_atom": 14, "magnetic_order": "ferrimagnetic"}, "notes_on_the_results": {"notes": ["The sums over the Fermi surface didn't settle. Its pockets are too small for the densest k-meshes that were used.", "The remaining notes are on the crystal's structure and ground state.", "The Fe ions lie on a symmetry axis and, by a rough count from the net moment, may have their d level partly filled, and no run started from a Jahn–Teller distortion that alternates from ion to ion. So r²SCAN+U could have missed a gap that needs such a distortion, or an order of the orbitals or charges.", "The crystal comes out as a metal with its U, which suits insulators: a U favours moments, and an order of charges or orbitals that would open a gap can be missed."]}, "run_times": {"this_calculation": ["r²SCAN+U single point with band energies, 51 runs (14 atoms, 9×9×9 k-mesh, spin-polarised): from 9 s (bands at 29 k-points) to 45 s (bands at 559 k-points) on 16 vCPUs (AMD EPYC), summing to 22 min.", "BoltzTraP2, band interpolation and Boltzmann transport, 6 runs (14 atoms, 5 bands): from 4 s (29 irreducible k-points) to 63 s (2,168 irreducible k-points) on 4 vCPUs (AMD EPYC), summing to 92 s.", "BoltzTraP2, band interpolation and Boltzmann transport, 2 runs (14 atoms, 5 bands): 6.8 min (5,984 irreducible k-points) and 50 min (16,767 irreducible k-points) on 32 vCPUs (AMD EPYC).", "Together these used 37 vCPU-hours."]}}